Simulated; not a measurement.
{"formula": "SrRhBi2", "space_group": "P4/nmm", "property": "Bader charges", "method": {"name": "r²SCAN+rVV10, with Bader's analysis of the density", "program": "our DFT code", "known_error": "In our tests on over 100 crystals, our DFT code's and VASP's mean charges of an element differed by 0.01 e in the median, and by about 0.3 e at most, in perchlorates, where our DFT code's match a calculation with all the electrons."}, "notes": ["Sites are numbered by element in the order of the structure's list, and are given only where an element's atoms differ by 0.05 e or more.", "A Bader charge is not an oxidation state: in a salt it's usually smaller, and in an alloy it also counts how the atoms share the space.", "Our own script averages the atoms' charges, and gives any maximum of the density on a bond between two like atoms of a non-metal or metalloid to those atoms.", "Electrons between the atoms, as in an electride, count as an atom's unless the density has a maximum there.", "The values leave out spin–orbit coupling.", "The remaining notes are on the crystal's structure and ground state.", "The magnetic orders were compared without spin–orbit coupling, which is strong on Rh, and can change which is lowest."], "caution": "The crystal's structure or ground state is in some doubt; see the notes after the results.", "structure": {"origin_choice": 2, "cell": {"a": 4.582, "c": 10.523}, "sites": [["Sr", "2c", 0.25, 0.25, 0.2465], ["Rh", "2a", 0.75, 0.25, 0], ["Bi", "2b", 0.75, 0.25, 0.5], ["Bi", "2c", 0.25, 0.25, 0.8627]], "relaxed_in": "r²SCAN+rVV10", "starting_structure": "a calculated one from the Alexandria database"}, "values": {"mean_charges_e": {"Sr": 1.37, "Rh": -0.63, "Bi": -0.37}, "charges_of_unlike_sites_e": {"Bi1": -0.6, "Bi2": -0.14}, "mean_basin_volumes_Å3": {"Sr": 19.5, "Rh": 21.9, "Bi": 34.6}}, "ground_state": {"method": "r²SCAN+rVV10", "program": "our DFT code", "energy_above_hull_meV_per_atom": 33, "magnetic_order": "ferromagnetic", "kind_of_order_is_decided_in_this_method": false}, "notes_on_the_results": {"notes": ["The remaining notes are on the crystal's structure and ground state.", "The magnetic order is undecided, since the lowest states are too close to rank with confidence. DFT often gives a metal weak moments that the real one lacks, so this one's may not be real."]}, "run_times": {"this_property": ["Our DFT code, r²SCAN+rVV10 single point with Bader charges (8 atoms, 512 k-points, spin-polarised): 31 s on 16 vCPUs (AMD EPYC)."]}}